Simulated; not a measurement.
{"material": "AlN with B on 8.33% of the cation sites, as a (0001) film at -3% biaxial strain", "series": ["AlN with 4 X on cation sites, in a cell of 48 formula units, as a film at -3% strain: the element X changes", "AlN with n B on cation sites, in a cell of 48 formula units, as a film at -3% strain: the number n changes", "AlN with 4 B on cation sites, in a cell of 48 formula units, as a film: the strain changes", "Wurtzites with 4 B on cation sites, in a cell of 48 formula units, as a film at -3% strain: the host changes"], "method": "Plane-wave PAW DFT in our DFT code, with static nuclei, in a neutral periodic cell of 48 formula units, Al44B4N48. Structures were searched with the learned potential PET-MAD, which also proposed the steps, and relaxed on r²SCAN+rVV10's forces at the k-point (¼, ¼, ¼). Values in r²SCAN, PBEsol and LDA are each relaxed again in that functional, on its own lattice, and HSE06's are single points on the r²SCAN+rVV10 structures. Energies, gaps and charges are taken on four k-points that include Γ, after a search for lower electronic states, which also tries spin in the main method, and in the others if the gap is narrow. A gap is between the last filled and the first empty level there, a defect's included. The smooth cutoff is centred at 570 eV, or 510 eV in HSE06. The film is a bulk cell with no surfaces, whose plane is held at this strain from the same composition's stress-free wurtzite phase (positive is tensile). Its height is free. The cations are in one fixed quasi-random arrangement. Coordinations are Hoppe's effective ones, with their weighted bond lengths. The dopants' and vacancies' sites aren't searched again in the reversed state, so it can differ in energy. Uniform reversal is a climbing elastic band on which the columns of atoms along c are held in step. The atoms are otherwise free. A barrier is its top over the starting state. That top wasn't tested for a second unstable direction, so a lower way may lie beside it. The polarisation is half the charge that a reversal moves along c, by Berry phases. Those phases, and the images' and the reversed state's energies, are at (¼, ¼, ¼). The steepest slope is the field along c at which the band's own path would run downhill throughout. Nothing is relaxed in a field, so it only estimates the intrinsic coercive field. Real films switch by nuclei and moving walls, at lower fields. The free path holds no atoms, and its barrier depends on the cell's size. It was searched with PET-MAD, on which its way between the saddles rests. The other methods have only the saddle that is highest in the main one.", "known_errors": ["The checks against measurements give mean differences, for r²SCAN+rVV10 unless another method is named. Our marks were set beforehand. A value's is in brackets, and changes between compositions or stresses have to be within 50% of their size, with 80% going the right way.", "The polarisation, against the remanent one of AlScN, AlBN, AlYN, AlGdN, GaScN and ZnMgO films: 7% off on 15 values (mark 10%); the changes are 37% off; 6 of 6 go the right way. This met our marks.", "The steepest slope of a uniform reversal's energy against its polarisation, in stress-free cells, against alloy films' coercive fields: 4.0 times as large on 9 values (mark 50%). This missed our marks. In clamped AlScN it's 6 times. Films switch by nuclei and moving walls.", "That slope's relative changes, against those of coercive fields: the changes are 39% off; 12 of 14 go the right way. This met our marks.", "Barriers have no measured values. Other dopants weren't checked, nor the effects of vacancies.", "VASP's r²SCAN+rVV10 differs by 1% on 6 barriers (of 228 meV per formula unit on average).", "In undoped crystals, on 24 barriers (of 409 meV per formula unit on average), the differences from the RPA are 3% for r²SCAN+rVV10, 4% for r²SCAN, 8% for PBEsol, 4% for LDA and 2% for HSE06.", "The free path is searched twice, the second time harder, and the lower sound one is kept. ", "Our DFT code warns that the Berry phases' mesh is coarse, but 2×2×4 k-points changed 7 polarisations by 0.2% at most.", "Another quasi-random arrangement of the dopants changed 12 uniform barriers by 4% on average, and 19 meV per formula unit at most."], "starting_state": {"r²SCAN+rVV10": {"a_A": 2.969, "c_A": 4.986, "c_over_a": 1.679, "mean_u": 0.3742, "least_and_most_buckling_of_a_column_A": [0.57, 0.73], "volume_per_cation_site_A3": 19.04, "by_element": {"Al": {"coordination": 4.0, "bond_A": 1.854, "bader_charge_e": 2.5}, "B": {"coordination": 3.9, "bond_A": 1.63, "bader_charge_e": 2.22}, "N": {"coordination": 3.8, "bond_A": 1.822, "bader_charge_e": -2.48}}, "mean_stress_in_the_plane_GPa": -17.2}, "gap_eV": {"r²SCAN+rVV10": 5.29, "HSE06": 6.05}}, "uniform_reversal": {"by the layered hexagonal structure": {"motion": "Each buckled layer flattens, and buckles the other way.", "barrier_meV_per_formula_unit": {"r²SCAN+rVV10": 590.7, "r²SCAN": 579.4, "PBEsol": 569.2, "LDA": 592.3, "HSE06": 582.2}, "polarisation_uC_per_cm2": {"r²SCAN+rVV10": 153.3, "r²SCAN": 152.8, "PBEsol": 152.8, "LDA": 155.4}, "steepest_slope_as_a_field_there_and_back_MV_per_cm": {"r²SCAN+rVV10": [52.6, 53.0], "r²SCAN": [52.2, 53.0], "PBEsol": [49.7, 50.6], "LDA": [52.2, 53.1]}, "reversed_state's_energy_meV_per_formula_unit": {"r²SCAN+rVV10": 0.0, "r²SCAN": 0.0, "PBEsol": 0.0, "LDA": 0.0}, "r²SCAN+rVV10": {"anions'_mean_travel_against_the_cations_A": 1.255, "effective_charge_of_an_anion_over_that_travel_e": -2.9, "images": {"charge_switched_uC_per_cm2": [0.0, 4.7, 17.9, 40.6, 72.1, 110.8, 154.9, 195.8, 232.2, 262.7, 286.2, 300.8, 306.6], "energy_meV_per_formula_unit": [0.0, 15.8, 86.1, 227.1, 405.1, 545.2, 591.3, 549.0, 419.1, 248.1, 100.0, 20.2, 0.0], "largest_force_left_eV_per_A": 0.04}}, "top": {"r²SCAN+rVV10": {"a_A": 2.969, "c_A": 4.997, "c_over_a": 1.683, "mean_u": 0.5013, "least_and_most_buckling_of_a_column_A": [-0.02, 0.0], "volume_per_cation_site_A3": 19.08, "by_element": {"Al": {"coordination": 3.3, "bond_A": 1.779, "bader_charge_e": 2.51}, "B": {"coordination": 3.0, "bond_A": 1.447, "bader_charge_e": 2.31}, "N": {"coordination": 3.0, "bond_A": 1.716, "bader_charge_e": -2.5}}, "mean_stress_in_the_plane_GPa": -41.4}, "gap_eV": {"r²SCAN+rVV10": 4.37, "HSE06": 5.08}}}}, "lowest_free_path_found": {"search": "PET-MAD relaxed 10 paths, towards 1 reversed state. The one that was kept, by its r²SCAN+rVV10 top, began as the route by the layered hexagonal structure, taken by single columns. It has 22 high summits in PET-MAD, of which r²SCAN+rVV10 refined 1.", "barrier_meV_per_formula_unit": {"r²SCAN+rVV10": 94.7, "r²SCAN": 88.1, "PBEsol": 94.1, "LDA": 98.4, "HSE06": 91.2}, "r²SCAN+rVV10": {"barrier_eV_per_cell": 4.55, "barrier_over_the_lowest_uniform_one": 0.16, "columns_at_the_top": {"under a fifth of the way": 7, "on their way": 1, "over four fifths of the way": 16}}, "top": {"r²SCAN+rVV10": {"a_A": 2.969, "c_A": 5.108, "c_over_a": 1.72, "mean_u": 0.5456, "least_and_most_buckling_of_a_column_A": [-0.72, 0.8], "volume_per_cation_site_A3": 19.5, "by_element": {"Al": {"coordination": 3.9, "bond_A": 1.847, "bader_charge_e": 2.5}, "B": {"coordination": 3.7, "bond_A": 1.607, "bader_charge_e": 2.23}, "N": {"coordination": 3.7, "bond_A": 1.812, "bader_charge_e": -2.48}}, "mean_stress_in_the_plane_GPa": -17.6}, "gap_eV": {"r²SCAN+rVV10": 4.75, "HSE06": 5.49}}}, "changes": {"from": "AlN with B on 8.33% of the cation sites, as a (0001) film at 0% biaxial strain", "the barrier to uniform reversal by the layered hexagonal structure, in meV per formula unit": {"r²SCAN+rVV10": 190.8, "r²SCAN": 179.3, "PBEsol": 195.6, "LDA": 206.7, "HSE06": 186.6, "methods_agree_on_the_sign": "yes"}, "the barrier on the lowest free path found, in meV per formula unit": {"r²SCAN+rVV10": 9.1, "r²SCAN": 6.4, "PBEsol": 10.0, "LDA": 10.6, "HSE06": 8.8, "methods_agree_on_the_sign": "yes"}, "the polarisation that reverses by the layered hexagonal structure, in μC/cm²": {"r²SCAN+rVV10": 14.4, "r²SCAN": 14.2, "PBEsol": 15.1, "LDA": 15.5, "methods_agree_on_the_sign": "yes"}}, "r²SCAN+rVV10_structure_at_the_top_by_the_layered_hexagonal_structure": {"cell_A": [[8.908, 0.0, 0.0], [0.0, 10.286, 0.0], [0.0, 0.0, 9.994]], "fractional_positions": {"Al": "0.9958 0.9990 0.9709; 0.1566 0.2513 0.9389; 0.0000 0.1682 0.2541; 0.1651 0.4118 0.2137; 0.0103 0.9968 0.4666; 0.1881 0.2449 0.5036; 0.9980 0.1650 0.6854; 0.1799 0.4225 0.7205; 0.9986 0.5004 0.9681; 0.1609 0.7508 0.0001; 0.9909 0.6682 0.2491; 0.1732 0.9231 0.2262; 0.0160 0.4986 0.4723; 0.1860 0.7453 0.4378; 0.0098 0.6686 0.6886; 0.1765 0.9161 0.7114; 0.3319 0.9997 0.9702; 0.5110 0.2566 0.0048; 0.3287 0.1635 0.1797; 0.4957 0.4281 0.2139; 0.4766 0.2484 0.4245; 0.3456 0.1768 0.7598; 0.3398 0.4949 0.9746; 0.5103 0.7474 0.9344; 0.3470 0.6669 0.1853; 0.5089 0.9050 0.1859; 0.4806 0.7474 0.5094; 0.3322 0.6581 0.7567; 0.5006 0.9260 0.7488; 0.6764 0.0036 0.9735; 0.8304 0.2510 0.9509; 0.6695 0.1654 0.2493; 0.8314 0.4245 0.2588; 0.6429 0.9957 0.4601; 0.8305 0.2540 0.4754; 0.6486 0.1790 0.6715; 0.8214 0.4214 0.6802; 0.6774 0.5075 0.9949; 0.8398 0.7493 0.9272; 0.8274 0.9053 0.2570; 0.6431 0.5099 0.4477; 0.8258 0.7458 0.5005; 0.6604 0.6550 0.7143; 0.8278 0.9238 0.6814", "B": "0.3343 0.9940 0.4674; 0.5010 0.4165 0.7254; 0.3352 0.4954 0.4624; 0.6691 0.6707 0.2215", "N": "0.9966 0.9957 0.2532; 0.1688 0.2456 0.2257; 0.0074 0.1734 0.4751; 0.2002 0.4201 0.4921; 0.0054 0.9953 0.6856; 0.1686 0.2481 0.7180; 0.9951 0.1647 0.9656; 0.1644 0.4193 0.9439; 0.0067 0.4988 0.2556; 0.1721 0.7490 0.2264; 0.0030 0.6759 0.4609; 0.1934 0.9202 0.4600; 0.0007 0.4984 0.6860; 0.1763 0.7476 0.7127; 0.9979 0.6655 0.9782; 0.1609 0.9162 0.9788; 0.3416 0.9943 0.1747; 0.4983 0.2488 0.2201; 0.3356 0.1340 0.4698; 0.4697 0.4233 0.4248; 0.3311 0.0074 0.7644; 0.4930 0.2779 0.7099; 0.3354 0.1785 0.9710; 0.5134 0.4227 0.0139; 0.3212 0.5012 0.1801; 0.5266 0.7354 0.2149; 0.3348 0.6351 0.4705; 0.4667 0.9151 0.4686; 0.3635 0.4881 0.7610; 0.4937 0.7552 0.7301; 0.3362 0.6725 0.9734; 0.5098 0.9152 0.9673; 0.6622 0.9966 0.2423; 0.8324 0.2556 0.2398; 0.6540 0.1722 0.4623; 0.8242 0.4279 0.4662; 0.6583 0.0086 0.6926; 0.8285 0.2506 0.6877; 0.6643 0.1674 0.9598; 0.8357 0.4154 0.9741; 0.6684 0.5266 0.2353; 0.8102 0.7371 0.2224; 0.6542 0.6678 0.5142; 0.8259 0.9168 0.4704; 0.6397 0.4825 0.7078; 0.8360 0.7509 0.7064; 0.6744 0.6597 0.9223; 0.8336 0.9113 0.9694"}}, "run_times": ["one route's r²SCAN+rVV10 relaxations and elastic bands in our DFT code, with starts and steps from PET-MAD (96 atoms): 759 s on 8 vCPUs (AMD EPYC).", "a search for paths with PET-MAD, and its r²SCAN+rVV10 saddles in our DFT code, 2 runs (96 atoms): 2,466 to 5,050 s each on 16 vCPUs (AMD EPYC).", "r²SCAN+rVV10 single points in our DFT code, with a search for lower electronic states and Bader charges (96 atoms): 125 s on 16 vCPUs (AMD EPYC).", "the phases, bands and saddle relaxed again in r²SCAN, in our DFT code, with steps from PET-MAD (96 atoms): 577 s on 8 vCPUs (AMD EPYC).", "r²SCAN single points in our DFT code, with a search for lower electronic states (96 atoms): 32 s on 16 vCPUs (AMD EPYC).", "the phases, bands and saddle relaxed again in PBEsol, in our DFT code, with steps from PET-MAD (96 atoms): 547 s on 8 vCPUs (AMD EPYC).", "PBEsol single points in our DFT code, with a search for lower electronic states (96 atoms): 24 s on 16 vCPUs (AMD EPYC).", "the phases, bands and saddle relaxed again in LDA, in our DFT code, with steps from PET-MAD (96 atoms): 476 s on 8 vCPUs (AMD EPYC).", "LDA single points in our DFT code, with a search for lower electronic states (96 atoms): 27 s on 16 vCPUs (AMD EPYC).", "HSE06 single points in our DFT code, with a search for lower electronic states (96 atoms): 21 s on one H200.", "r²SCAN+rVV10 single points in our DFT code, with a search for lower electronic states and Berry phases (96 atoms): 81 s on 16 vCPUs (AMD EPYC).", "r²SCAN single points in our DFT code, with a search for lower electronic states and Berry phases (96 atoms): 90 s on 16 vCPUs (AMD EPYC).", "PBEsol single points in our DFT code, with a search for lower electronic states and Berry phases (96 atoms): 58 s on 16 vCPUs (AMD EPYC).", "LDA single points in our DFT code, with a search for lower electronic states and Berry phases (96 atoms): 43 s on 16 vCPUs (AMD EPYC)."]}